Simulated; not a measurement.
{"formula": "Ir5Ga6", "space_group": "Immm", "property": "relaxed structure and formation energy", "method": {"name": "r²SCAN", "program": "our DFT code", "known_error": "On alloys and other crystals with few anions or none in our tests, it missed measured formation enthalpies by 0.05 eV per atom and volumes by 1.5% on average. Its competing phases and elements may have used any of our builds. Put on one zero, their energies agreed within 0.13 meV per atom in nine of ten, but about one magnetic run in fifty ended in another state."}, "notes": ["A learned potential took the relaxation's first steps, and DFT finished it. No distortion of lower symmetry was looked for, except any that an order of spins or orbitals brings, so the crystal may be unstable against one.", "The values with spin–orbit coupling rest on a further run, with no atom moved. All the others leave it out. In our tests on six compounds, our DFT code and VASP differed by 0.01 eV per atom on average in the coupling's effect on the formation energy.", "The hull is built from a list of measured and predicted phases of these elements, in the same method. Most of those were relaxed by a learned potential and then loosely by DFT, which in a few left the potential's cell as it was.", "In our tests the cohesive energies of 22 transition metals missed by 0.4 eV per atom on average, and a compound carries its elements' errors in proportion.", "The states at the Fermi level are averaged over about 0.1 eV.", "A label such as Ir1 counts that element's sites, in the structure's order.", "The formation energy is relative to fcc Ir and α-Ga.", "Our list of phases has no other structure of this formula, so none was compared."], "structure": {"cell": {"a": 4.267, "b": 5.867, "c": 12.824}, "sites": [["Ir", "2a", 0, 0, 0], ["Ir", "4i", 0, 0, 0.3269], ["Ir", "4j", 0.5, 0, 0.1606], ["Ga", "4h", 0, 0.2279, 0.5], ["Ga", "8l", 0, 0.2618, 0.1604]], "relaxed_in": "r²SCAN", "before_relaxation": {"source": "a calculated one from the Alexandria database", "space_group": "Immm", "cell": {"a": 4.318, "b": 5.921, "c": 12.989}, "sites": [["Ir", "2a", 0, 0, 0], ["Ir", "4i", 0, 0, 0.3278], ["Ir", "4j", 0.5, 0, 0.1602], ["Ga", "4h", 0, 0.2285, 0.5], ["Ga", "8l", 0, 0.2607, 0.1612]]}}, "values": {"formation_energy_eV_per_atom": -0.451, "energy_above_hull_meV_per_atom": 17, "cohesive_energy_eV_per_atom": 5.24, "band_gap_eV": 0.0, "states_at_fermi_level_per_eV_per_atom": 0.3, "unenhanced_sommerfeld_coefficient_mJ_per_K2_per_mol_of_atoms": 0.7, "density_g_per_cm3": 14.27, "volume_Å3_per_atom": 14.59, "magnetic_order": "none", "formation_energy_with_spin_orbit_eV_per_atom": -0.426, "band_gap_with_spin_orbit_eV": 0.0, "states_at_fermi_level_with_spin_orbit_per_eV_per_atom": 0.32, "dimensions_of_bonding": 3, "is_polar": false, "nearest_neighbours_Å": {"Ir–Ga": 2.56}, "neighbours": {"Ir1": "8 Ga (4 at 2.57 and 4 at 2.66 Å) and 4 Ir at 2.96 Å [distorted cuboctahedron]", "Ir2": "8 Ga (4 at 2.56, 2 at 2.59 and 2 at 2.63 Å) and 4 Ir (2 at 2.94 and 2 at 3.02 Å) [distorted anticuboctahedron]", "Ir3": "8 Ga (2 at 2.61, 4 at 2.63 and 2 at 2.69 Å) and 6 Ir (2 at 2.94, 2 at 2.96 and 2 at 3.02 Å)", "Ga1": "6 Ir (2 at 2.59, 2 at 2.61 and 2 at 2.66 Å) and 5 Ga (1 at 2.67 and 4 at 2.96 Å)", "Ga2": "7 Ir at 2.56 to 2.69 Å and 3 Ga (1 at 2.80 and 2 at 2.96 Å)"}, "lowest_mixture_of_other_formulas": [{"formula": "IrGa", "space_group": "C2/m", "share_of_atoms": 0.636, "formation_energy_eV_per_atom": -0.441, "structure_is_by_analogy": true}, {"formula": "Ir3Ga5", "space_group": "P-4n2", "share_of_atoms": 0.364, "formation_energy_eV_per_atom": -0.517, "structure_is_from": "the Materials Project"}], "energy_above_that_mixture_meV_per_atom": 17}, "notes_on_the_results": {"notes": ["The IrGa in the mixture lies 11 meV per atom below a measured form, which is in space group Pm-3m (COD 1523837).", "The relaxed crystal is itself among the listed phases, one from Alexandria.", "No lower state came from starting with parallel spins."]}, "run_times": {"relaxation_and_ground_state": ["The learned potential PET-MAD, first guess at the structure, which DFT may not use (11 atoms): 11 s on 4 vCPUs (AMD EPYC).", "Our DFT code, r²SCAN single point, 5 runs (11 atoms): from 6 s (192 k-points, light settings) to 16 s (192 k-points, spin-polarised, light settings) on 4 vCPUs, summing to 59 s.", "Our DFT code, r²SCAN relaxation, 2 runs (11 atoms): 22 s (240 k-points, 5 steps) and 37 s (540 k-points, 4 steps) on 4 vCPUs (Intel Xeon).", "Our DFT code, r²SCAN single point with band energies (11 atoms, 320 k-points, bands at 233 k-points): 51 s on 4 vCPUs (Intel Xeon Platinum 8488C).", "Our DFT code, r²SCAN single point with density of states (11 atoms, 135 k-points, 1,080-point k-mesh for the density of states): 29 s on 4 vCPUs (Intel Xeon 6975P-C).", "Our DFT code, r²SCAN+SOC single point with density of states (11 atoms, 135 k-points, 1,080-point k-mesh for the density of states): 60 s on 4 vCPUs (AMD EPYC 9R45).", "Together these used 18 vCPU-minutes."]}}